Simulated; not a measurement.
{"formula": "KRhNp2S4", "space_group": "Cmcm", "property": "band gap", "method": {"name": "HSE06, without phonons or spin–orbit coupling", "program": "dft", "known_error": "In our tests HSE06 left no gap in two magnets that are measured to have one of about 1 eV or more."}, "notes": ["The calculation keeps the crystal's symmetry, so it could miss a gap that needs orbitals or charges to order, or atoms to pair.", "Spin–orbit coupling, which is left out, can open a gap in a partly filled 4d or 5d shell.", "The remaining notes are on the crystal's structure and ground state.", "A partly filled 5f shell has several states in r²SCAN, and a calculation can end in one that is up to 0.1 eV per atom above the lowest, with another gap and another ranking of the magnetic orders. In our tests, r²SCAN's volumes for metals with moments on uranium, plutonium or americium ran from 6% too small to 15% too large.", "The ground state's moments on neptunium are the spins alone, without the orbital moments that spin–orbit coupling brings. The real moments on neptunium, and their order, may be quite different, and in many such metals they vanish.", "DFT can miss strong correlation in the 5f bands of neptunium, so the real states at the Fermi level may be quite different.", "r²SCAN can give a metal moments that are too large, or that the real one lacks, and can choose the wrong order."], "caution": "Some of these results are doubtful; see the notes after them.", "structure": {"cell": {"a": 3.886, "b": 14.009, "c": 13.775}, "sites": [["K", "4c", 0, 0.1064, 0.25], ["Rh", "4c", 0, 0.8387, 0.25], ["Np", "8f", 0, 0.3659, 0.0631], ["S", "4a", 0, 0, 0], ["S", "4c", 0, 0.4304, 0.25], ["S", "8f", 0, 0.2673, 0.6103]], "relaxed_in": "r²SCAN", "starting_structure": "a calculated one from the Alexandria database"}, "values": {"band_gap_eV": 0.0}, "ground_state": {"method": "r²SCAN", "program": "dft", "energy_above_hull_meV_per_atom": 73, "band_gap_eV": 0.0, "band_gap_with_spin_orbit_eV": 0.0, "magnetic_order": "antiferromagnetic", "kind_of_order_is_decided_in_this_method": false}, "notes_on_the_results": {"notes": ["HSE06's state is the lower of two that were found with the d or f orbitals filled differently, by 14 meV per atom.", "The remaining notes are on the crystal's structure and ground state.", "The magnetic order is undecided, since the lowest states are too close to rank with confidence."]}, "run_times": {"this_property": ["HSE06 single point with band energies, 2 runs (32 atoms, 12 k-points, bands at 7 k-points, spin-polarised): 44 to 86 min each on 32 vCPUs (Intel Xeon).", "PBEsol+U single point, 3 runs (32 atoms, 4 k-points, spin-polarised): 1.8 to 8.9 min each on 4 vCPUs (Intel Xeon), summing to 13 min.", "PBEsol+U single point (32 atoms, 4 k-points, spin-polarised): 2.7 min on 16 vCPUs (Intel Xeon).", "PBEsol+U search for the lowest filling of the orbitals (32 atoms, 4 k-points, spin-polarised, light settings): 8.7 min on 4 vCPUs (Intel Xeon).", "Together these used 72 vCPU-hours."]}}